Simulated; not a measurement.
{"formula": "BaZn2(PO4)2", "space_group": "P2_1/c", "property": "point defect", "of": {"defect": "interstitial Ba"}, "method": {"name": "HSE06 supercell at one k-point, with the atoms held where r²SCAN left them after a search in PBEsol, and corrected for its size", "program": "VASP 6.6.1, with our DFT code for the band gap and the permittivities, and pydefect 0.10.1 for the correction", "known_error": "This sort of defect wasn't checked systematically, but donors' levels deeper than 0.1 eV were 0.3 eV from measured ones on average, and anion vacancies' 0.5 eV."}, "notes": ["Charges from +2 to 0 were calculated, in a supercell of 104 atoms whose images lie 12.4 Å apart. There, at one mean-value k-point, away from Γ, VASP relaxed six defect structures with PBEsol, and then, with r²SCAN, the best at each charge that the defect held. A relaxation stops, often at its first step in the second functional, once it is predicted to gain under 4 meV more in the first or 8 meV in the second, and that gain is counted. One that runs out of steps may have up to 50 meV left. The size correction (after Kumagai and Oba) uses a static permittivity of 6.7 to 7.2 by axis.", "Only its likeliest places were calculated, so a lower one may have been missed. Only the nearest neighbours are listed, so longer bonds may be left out.", "The remaining notes are on the crystal's structure and ground state.", "The gap in r²SCAN is typically 20 to 30% too narrow, by our tests."], "caution": "Some of these results are doubtful; see the notes after them.", "structure": {"cell": {"a": 8.594, "b": 9.773, "c": 9.141, "beta": 91.41}, "sites": [["Ba", "4e", 0.2466, 0.0843, 0.1041], ["Zn", "4e", 0.085, 0.6814, 0.0586], ["Zn", "4e", 0.4271, 0.0745, 0.7102], ["P", "4e", 0.0578, 0.0888, 0.742], ["P", "4e", 0.4528, 0.7029, 0.0734], ["O", "4e", 0.0058, 0.0513, 0.3076], ["O", "4e", 0.045, 0.6328, 0.6294], ["O", "4e", 0.0521, 0.1921, 0.6159], ["O", "4e", 0.226, 0.0799, 0.8042], ["O", "4e", 0.297, 0.6528, 0.0096], ["O", "4e", 0.4216, 0.1933, 0.5443], ["O", "4e", 0.4446, 0.6462, 0.6237], ["O", "4e", 0.4947, 0.1111, 0.2962]], "relaxed_in": "r²SCAN", "starting_structure": "a measured one from the Crystallography Open Database"}, "values": {"host_band_gap_eV": 6.11, "stable_charges": [2, 1, 0], "further_charges_may_be_stable": true, "transition_levels": [{"charges": "+2/+1", "above_valence_band_eV": 4.97, "below_conduction_band_eV": 1.14}, {"charges": "+1/0", "above_valence_band_eV": null, "below_conduction_band_eV": null}]}, "ground_state": {"method": "r²SCAN", "program": "our DFT code", "energy_above_hull_meV_per_atom": 0, "magnetic_order": "none"}, "notes_on_the_results": {"notes": ["VASP then ran HSE06 on two of the defect's structures and on the perfect cell, with the atoms held. Those are the states that were stable in r²SCAN or might become so, and the hybrid hasn't tested any other charge. The valence-band top is the perfect cell's highest level, moved by r²SCAN's step from its k-point to the true top, and the gap of 6.1 eV is HSE06's by our DFT code.", "As the Fermi level rises through the gap, the defect's charge goes from +2 to +1, then 0. (+2/+1) lies 4.97 eV above the valence-band top and 1.14 eV below the conduction-band bottom. (+1/0) isn't settled: at a charge of 0, a further electron may well be held like the one before it, but this method can't show by how much. It isn't known whether the defect can turn negative.", "Counting from the valence-band top, the study from r²SCAN's energies, in the same gap, has (+2/+1) at 4.18 eV; (+1/0) not settled. That study's energy at a charge of +1 isn't plain r²SCAN's, whose self-interaction tends to spread a carrier. The trapped electron's energy is taken from its orbital, as calculated in the same structure without that carrier.", "At a charge of +2, it has 10 O at 2.61 to 3.15 Å, 2 P at 3.06 to 3.09 Å and 2 Zn at 3.16 Å. At a charge of +1, with one unpaired electron and 62% of the atoms' spin on one Zn, it has 8 O at 2.54 to 3.06 Å, and one Zn atom has moved 1.8 Å away from it.", "With self-interaction taken out, the study in r²SCAN traps an electron 1.93 eV from the conduction-band bottom, at a charge of +1. Methods can differ by half an eV or more on such a carrier, even on one structure.", "HSE06 often makes so wide a gap too narrow, by a few tenths of an eV or, in the widest, by over 2 eV, so levels may lie further from one edge or both than is given, and one just inside the true gap may be missed."]}, "run_times": {"this_property": ["Our DFT code, r²SCAN single point (52 atoms, 16 k-points): 14 s on 16 vCPUs (AMD EPYC).", "Our DFT code, HSE06 single point (52 atoms, 8 k-points): 2.9 min on 32 vCPUs (AMD EPYC).", "Our DFT code, r²SCAN single point with band energies (52 atoms, 36 k-points, bands at 4 k-points): 22 s on 16 vCPUs (AMD EPYC).", "Our DFT code, r²SCAN DFPT Γ-point phonons, permittivity and Born charges with their ground state (52 atoms, 16 k-points, further k-points of its own for the field's response): 4.6 min on 16 vCPUs (AMD EPYC).", "pydefect, finite-size charge corrections, 15 runs: 2 to 4 s each on 4 vCPUs (AMD EPYC), summing to 42 s.", "Its runs, timed or not, include those on the perfect crystal, and the semilocal search for the defect's structures."]}}